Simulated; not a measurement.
{"formula": "MgHgNiF6", "space_group": "P-31c", "property": "relaxed structure and formation energy", "method": {"name": "r²SCAN+U (U = 2.4 eV on Ni)", "program": "dft", "known_error": "On oxides and halides with a U in our tests, it missed measured formation enthalpies by 0.03 eV per atom and volumes by 1% on average. Its competing phases and elements may have used any of our builds. Put on one zero, their energies agreed within 0.13 meV per atom in nine of ten, but about one magnetic run in fifty ended in another state."}, "notes": ["A learned potential took the relaxation's first steps, and DFT finished it. No distortion of lower symmetry was looked for, except any that an order of spins or orbitals brings, so the crystal may be unstable against one.", "The values with spin–orbit coupling rest on a further run, with no atom moved and the spins started along c. All the others leave it out.", "The hull is built from a list of measured and predicted phases of these elements, in the same method. Most of those were relaxed by a learned potential and then loosely by DFT, which in a few left the potential's cell as it was.", "The energies of the metals with a U, and of O₂, F₂ and Cl₂, each have a shift that is fitted to measured formation enthalpies.", "In our tests on fluorides of Cr and Co, the method favoured the metal's higher valence by about 0.2 eV per metal atom, which bears on the energy above the hull.", "Our list of phases has no other structure of this formula, so none was compared.", "In our tests on five chlorides and bromides, the gap in r²SCAN with a U was up to 1.5 eV too narrow. We have tested no fluoride, whose gap may be several eV too narrow.", "r²SCAN+U can choose the wrong magnetic order, or give one to a crystal that really has none."], "caution": "Some of these results are doubtful; see the notes after them.", "values": {"formation_energy_eV_per_atom": -2.567, "energy_above_hull_meV_per_atom": 29, "band_gap_eV": 2.9, "gap_is_direct": false, "least_direct_gap_eV": 3.0, "density_g_per_cm3": 5.72, "volume_Å3_per_atom": 12.82, "magnetic_order": "antiferromagnetic", "kind_of_order_is_decided_in_this_method": false, "net_moment_μB_per_formula_unit": 0.0, "formation_energy_with_spin_orbit_eV_per_atom": -2.559, "band_gap_with_spin_orbit_eV": 2.86, "dimensions_of_bonding": 3, "is_polar": false, "nearest_neighbours_Å": {"Mg–F": 1.98, "Ni–F": 2.0, "Hg–F": 2.32}, "neighbours": {"Mg": "6 F at 1.98 Å [MgF₆ octahedron, angles 82 to 94°]", "Hg": "6 F at 2.32 Å [HgF₆ octahedron]", "Ni": "6 F at 2.00 Å [NiF₆ octahedron, angles 81 to 94°]", "F": "1 Mg at 1.98 Å, 1 Ni at 2.00 Å and 1 Hg at 2.32 Å"}, "shortest_distances_of_other_pairs_Å": {"Mg–Ni": 3.02, "Mg–Hg": 3.88, "Hg–Ni": 3.88}, "lowest_mixture_of_other_formulas": [{"formula": "HgF2", "space_group": "Fm-3m", "share_of_atoms": 0.333, "formation_energy_eV_per_atom": -1.628, "structure_is_from": "the Materials Project"}, {"formula": "MgF2", "space_group": "P4_2/mnm", "share_of_atoms": 0.333, "formation_energy_eV_per_atom": -3.849, "structure_is_from": "the Materials Project"}, {"formula": "NiF2", "space_group": "P4_2/mnm", "share_of_atoms": 0.333, "formation_energy_eV_per_atom": -2.309, "structure_is_from": "the Materials Project"}], "energy_above_that_mixture_meV_per_atom": 29}, "structure": {"cell": {"a": 5.233, "c": 9.73}, "sites": [["Mg", "2c", "1/3", "2/3", 0.25], ["Hg", "2b", 0, 0, 0], ["Ni", "2d", "2/3", "1/3", 0.25], ["F", "12i", 0.0028, 0.3607, 0.1398]], "relaxed_in": "r²SCAN+U (U = 2.4 eV on Ni)", "before_relaxation": {"source": "a calculated one from the Alexandria database", "space_group": "P-31c", "cell": {"a": 5.316, "c": 9.827}, "sites": [["Mg", "2c", "1/3", "2/3", 0.25], ["Hg", "2b", 0, 0, 0], ["Ni", "2d", "2/3", "1/3", 0.25], ["F", "12i", 0.0022, 0.3613, 0.1401]]}}, "notes_on_the_results": {"notes": ["The lowest orders that were compared lie within 1 meV per magnetic atom of each other, so in this method the crystal would order only below about 10 K, if at all, unless other pairs of spins couple more strongly.", "Through its 6 F, Mg shares edges with 3 Ni, and corners with 6 Hg. Through its 6 F, Hg shares corners with 6 Mg and 6 Ni. Through its 6 F, Ni shares edges with 3 Mg, and corners with 6 Hg.", "The formation energy is relative to hcp Mg, solid Hg, Ni's fitted energy and F₂'s fitted energy.", "The magnetic order is undecided, since the lowest states are too close to rank with confidence.", "The gap depends on the order: in r²SCAN+U and on the same k-points, another state, with a net moment of 2.0 μB per formula unit, has a gap that is 0.09 eV narrower.", "Occupations of the d shells' natural orbitals, out of 1 for each spin, with U = 2.4 eV on Ni: Ni, majority 1.00 × 5 and minority 1.00 × 3, 0.10 × 2.", "The band gap is indirect, from a point near k = (0, 0, 0.43) to Γ. At their nearest, the two edges' k-points lie 0.28 Å⁻¹ apart. The least direct gap lies at a point near k = (0, 0, 0.07). Here k is in the reciprocal axes of the conventional cell."]}, "run_times": {"relaxation_and_ground_state": ["The learned potential PET-OMat, first guess at the structure, which DFT may not use (18 atoms): 13 s on 4 vCPUs (AMD EPYC).", "r²SCAN+U single point, 6 runs (18 atoms): from 15 s (48 k-points, light settings) to 32 s (100 k-points, spin-polarised, light settings) on 4 vCPUs (Intel Xeon), summing to 2.4 min.", "r²SCAN+U single point, 6 runs (spin-polarised): from 11 s (36 atoms, 48 k-points, light settings) to 22 s (18 atoms, 196 k-points) on 16 vCPUs, summing to 1.7 min.", "r²SCAN+U relaxation (18 atoms, 48 k-points, spin-polarised, 5 steps): 14 s on 16 vCPUs (Intel Xeon).", "r²SCAN+U single point with band energies, 3 runs (18 atoms, 196 k-points, spin-polarised): from 23 s (bands at 12 k-points) to 36 s (bands at 51 k-points) on 16 vCPUs (Intel Xeon), summing to 90 s.", "r²SCAN+U single point with band energies (18 atoms, 32 k-points, bands at 12 k-points, spin-polarised): 30 s on 4 vCPUs (Intel Xeon).", "r²SCAN+U+SOC single point with band energies (18 atoms, 32 k-points, bands at 12 k-points): 20 s on 16 vCPUs (Intel Xeon).", "Together these used 73 vCPU-minutes."]}}